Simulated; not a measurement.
{"material": "Pd on ZnSe(110)", "family": "semiconductors under one contact", "design": {"semiconductor": "ZnSe", "face": "(110)", "contact": "Pd"}, "name": "Pd on ZnSe(110)", "semiconductor": "ZnSe", "semiconductor_face": "(110)", "contact": "Pd", "contact_structure": "fcc", "contact_space_group": "Fm-3m", "spin": "none, so any magnetic order is left out", "terminating_element": null, "segregated_element": null, "method": "Periodic cells of alternating semiconductor and contact, each with two interfaces and its own orientation of the contact, which takes the strain. The learned potential PET-MAD chose each cell's endings and arrangement. Our DFT code then relaxed all but the semiconductor's middle in r²SCAN (PAW, 480 eV). A barrier joins r²SCAN's Fermi level to the bulk's HSE06 band edges through the electrostatic potential in that middle, with spin–orbit coupling in the valence edge. It and the interface energy are means of the cell's two interfaces. The interface energy is against the bulk semiconductor and the strained contact, whose strain energy is the learned potential's, at the chemical potentials given, which are in the middle of any range that is left free, and against the pure element for any added atoms. That with no reservoir has each cell at the potentials that favour it least, of those that the two crystals allow. A relaxation has settled once its forces are under 0.12 eV/Å and the next step promises under 0.03 eV, or once they are under 0.35 eV/Å and two steps have gained under 0.03 eV.", "check_against_measurements": {"summary": "The calculated electron barriers were compared with 84 published values, for cleanly laid metals and a few silicides on 16 semiconductors, and their difference between two semiconductors under one contact was 0.42 eV off (root mean square), or 0.38 eV without two partly finished cases. Diamond, SiC, GaN and ZnO were then set aside, as their barriers had been 0.6 to 1.2 eV off in separate checks of changing the contact, and on the other eleven it was 0.30 eV off, against 0.58 eV for predicting none, with barriers that were 0.16 eV too low on average, and nearly 0.4 eV on ZnS, ZnTe and CdTe. The difference between two contacts on one III–V crystal was worse than predicting none, and so was that between two nitrides or other such compounds on Si or Ge. On Ge, counting a later comparison, six of the seven contacts that were calculated under 0.35 eV measure 0.49 to 0.60. The ordered alloys, InAs, GaSb, AlSb, AlP, BP, BAs, BeTe, CdSe, the polar faces of CdS, compound contacts on any of these but Si and Ge, hole barriers, interface energies and the effect of changing the face are unchecked.", "properties": {"electron barrier": {"bar": "missed, with an error in a change of 0.42 eV, against a bar of 0.40 and 1.50 for predicting no change, once two partly finished cases are counted", "least_change_taken_as_resolved": "0.45 eV"}}, "failed": {"a barrier's change between two contacts on one III–V crystal": "an error in a change of 0.22 eV, against a bar of 0.40 and 0.17 for predicting no change", "a barrier's change between two nitrides or other such compounds on Si or Ge": "an error in a change of 0.36 eV, against a bar of 0.40 and 0.26 for predicting no change"}}, "notes": ["every interface is clean and at 0 K; the search lets the outer 3 to 4 Å of each crystal mix, which for a reactive metal can take up most or all of the contact, as that may be only 11 Å thick", "the search is short and can miss the lowest arrangement, and the barriers have no image lowering or band bending", "the k-mesh is shifted to leave out the zone's centre, so states at a band's very edge aren't sampled; a negative barrier means that the Fermi level lies in the band, and its size is rough", "VASP supplied the band edges' small steps from the k-mesh to the true extrema, and the spin–orbit shift"], "caution": "Some of these results are doubtful; see the notes after them.", "electron_barrier_eV": 1.07, "hole_barrier_eV": 1.22, "hse06_band_gap_eV": 2.29, "interface_energy_J_per_m2": 0.5, "interface_energy_with_no_reservoir_J_per_m2": 0.53, "values_are": "means over the cells", "cells_without_a_result": 0, "barrier_standard_error_eV": 0.08, "barrier_standard_error_is": "from the difference between a cell's two interfaces", "chemical_potentials_against_the_elements_eV": {"Zn": -0.85, "Se": -0.85, "Pd": 0.0}, "cells": [{"contact_face": "(110)", "contact_strains_percent": [2.5, 2.5], "area_angstrom2": 45.4, "formula": "Pd40Se26Zn26", "electron_barrier_eV": 1.11, "hole_barrier_eV": 1.18, "interface_energy_J_per_m2": 0.32, "k_mesh": [4, 4, 1], "largest_force_eV_per_angstrom": 0.016, "relaxation_settled": true, "thickest_mixed_layer_angstrom": 1.5, "contact_atoms": 40, "contact_atoms_over_3.6_angstrom_from_the_semiconductors": 20, "structure_from_the_learned_potential": {"lattice_angstrom": [[4.007, 5.667, 0.0], [-4.007, 5.667, 0.0], [-2.02, 1.385, 38.925]], "species": ["Pd", "Pd", "Pd", "Pd", "Pd", "Pd", "Pd", "Pd", "Zn", "Zn", "Pd", "Pd", "Pd", "Pd", "Se", "Se", "Se", "Se", "Zn", "Zn", "Zn", "Zn", "Se", "Se", "Se", "Se", "Zn", "Zn", "Se", "Se", "Zn", "Zn", "Se", "Se", "Zn", "Zn", "Se", "Se", "Zn", "Zn", "Se", "Se", "Zn", "Zn", "Se", "Se", "Zn", "Zn", "Se", "Se", "Zn", "Zn", "Se", "Se", "Zn", "Zn", "Zn", "Zn", "Se", "Se", "Se", "Se", "Pd", "Pd", "Pd", "Pd", "Zn", "Zn", "Pd", "Pd", "Pd", "Pd", "Pd", "Pd", "Pd", "Pd", "Pd", "Pd", "Pd", "Pd", "Pd", "Pd", "Pd", "Pd", "Pd", "Pd", "Pd", "Pd", "Pd", "Pd", "Pd", "Pd"], "cartesian_positions_angstrom": [[2.036, 7.792, -16.126], [-1.972, 7.792, -16.126], [-1.971, 4.946, -16.084], [2.036, 4.948, -16.084], [0.033, 6.363, -14.745], [0.034, 0.696, -14.744], [0.027, 9.189, -14.59], [0.04, 3.521, -14.588], [2.045, 7.758, -13.654], [-1.962, 7.738, -13.65], [-1.974, 5.144, -13.291], [2.035, 5.164, -13.287], [0.044, 1.726, -12.14], [0.053, 7.381, -12.139], [0.028, 9.993, -12.101], [0.033, 4.334, -12.101], [-1.999, 7.157, -10.089], [2.011, 7.158, -10.087], [0.009, 11.407, -9.88], [0.008, 5.744, -9.876], [-2.005, 8.478, -8.034], [2.003, 8.479, -8.033], [-0.001, 9.892, -8.0], [-0.0, 4.226, -8.0], [-2.004, 7.084, -6.011], [2.004, 7.084, -6.011], [0.0, 0.0, -6.011], [0.0, 5.667, -6.011], [0.0, 9.918, -4.007], [0.0, 4.25, -4.007], [-2.004, 8.501, -4.007], [-2.004, 2.834, -4.007], [-2.004, 7.084, -2.004], [2.004, 7.084, -2.004], [0.0, 0.0, -2.004], [0.0, 5.667, -2.004], [0.0, 9.918, 0.0], [0.0, 4.25, 0.0], [-2.004, 8.501, 0.0], [-2.004, 2.834, 0.0], [-2.004, 7.084, 2.004], [2.004, 7.084, 2.004], [0.0, 0.0, 2.004], [0.0, 5.667, 2.004], [0.0, 9.918, 4.007], [0.0, 4.25, 4.007], [2.004, 2.834, 4.007], [-2.004, 2.834, 4.007], [-2.004, 7.084, 6.011], [2.004, 7.084, 6.011], [0.0, 0.0, 6.011], [0.0, 5.667, 6.011], [0.001, 9.892, 8.0], [0.001, 4.224, 8.0], [-2.002, 8.477, 8.034], [2.005, 8.477, 8.034], [0.007, 11.409, 9.874], [0.007, 5.738, 9.877], [-1.997, 7.155, 10.088], [2.008, 7.155, 10.088], [0.018, 9.996, 12.097], [0.017, 4.322, 12.098], [0.026, 1.707, 12.137], [0.025, 7.384, 12.137], [-1.986, 5.149, 13.291], [2.019, 5.144, 13.292], [-1.983, 7.742, 13.645], [2.025, 7.737, 13.645], [0.016, 9.177, 14.584], [0.014, 3.51, 14.586], [0.017, 6.352, 14.744], [0.017, 0.684, 14.745], [-1.988, 4.932, 16.089], [2.019, 4.931, 16.089], [-1.988, 7.77, 16.117], [2.018, 7.77, 16.117], [0.015, 0.673, 17.457], [0.015, 3.518, 17.382], [0.015, 6.34, 17.457], [0.015, 9.185, 17.381], [2.018, 7.757, 18.796], [-1.989, 4.916, 18.796], [-1.989, 7.757, 18.796], [2.018, 4.916, 18.796], [0.015, 9.173, 20.106], [0.014, 0.662, 20.149], [0.015, 3.506, 20.106], [0.014, 6.329, 20.148], [2.019, 4.924, 21.529], [2.019, 7.752, 21.477], [-1.988, 4.924, 21.53], [-1.989, 7.752, 21.477]]}, "structure_relaxed_in_r2scan": {"lattice_angstrom": [[4.007, 5.667, 0.0], [-4.007, 5.667, 0.0], [-2.025, 1.373, 38.942]], "species": ["Pd", "Pd", "Pd", "Pd", "Pd", "Pd", "Pd", "Pd", "Zn", "Zn", "Pd", "Pd", "Pd", "Pd", "Se", "Se", "Se", "Se", "Zn", "Zn", "Zn", "Zn", "Se", "Se", "Se", "Se", "Zn", "Zn", "Se", "Se", "Zn", "Zn", "Se", "Se", "Zn", "Zn", "Se", "Se", "Zn", "Zn", "Se", "Se", "Zn", "Zn", "Se", "Se", "Zn", "Zn", "Se", "Se", "Zn", "Zn", "Se", "Se", "Zn", "Zn", "Zn", "Zn", "Se", "Se", "Se", "Se", "Pd", "Pd", "Pd", "Pd", "Zn", "Zn", "Pd", "Pd", "Pd", "Pd", "Pd", "Pd", "Pd", "Pd", "Pd", "Pd", "Pd", "Pd", "Pd", "Pd", "Pd", "Pd", "Pd", "Pd", "Pd", "Pd", "Pd", "Pd", "Pd", "Pd"], "cartesian_positions_angstrom": [[2.037, 7.779, -16.118], [-1.971, 7.779, -16.117], [-1.97, 4.936, -16.069], [2.038, 4.937, -16.07], [0.034, 6.362, -14.736], [0.034, 0.695, -14.735], [0.031, 9.193, -14.571], [0.037, 3.526, -14.569], [2.04, 7.768, -13.636], [-1.967, 7.758, -13.634], [-1.971, 5.16, -13.265], [2.038, 5.169, -13.262], [0.038, 1.758, -12.106], [0.041, 7.417, -12.105], [0.031, 9.988, -12.093], [0.033, 4.328, -12.093], [-1.998, 7.148, -10.098], [2.012, 7.148, -10.097], [0.008, 11.396, -9.892], [0.007, 5.732, -9.889], [-2.004, 8.471, -8.048], [2.003, 8.471, -8.047], [0.0, 9.894, -8.0], [0.0, 4.227, -7.999], [-2.004, 7.084, -6.011], [2.004, 7.084, -6.011], [0.0, 0.0, -6.011], [0.0, 5.667, -6.011], [0.0, 9.918, -4.007], [0.0, 4.25, -4.007], [-2.004, 8.501, -4.007], [-2.004, 2.834, -4.007], [-2.004, 7.084, -2.004], [2.004, 7.084, -2.004], [0.0, 0.0, -2.004], [0.0, 5.667, -2.004], [0.0, 9.918, 0.0], [0.0, 4.25, 0.0], [-2.004, 8.501, 0.0], [-2.004, 2.834, 0.0], [-2.004, 7.084, 2.004], [2.004, 7.084, 2.004], [0.0, 0.0, 2.004], [0.0, 5.667, 2.004], [0.0, 9.918, 4.007], [0.0, 4.25, 4.007], [2.004, 2.834, 4.007], [-2.004, 2.834, 4.007], [-2.004, 7.084, 6.011], [2.004, 7.084, 6.011], [0.0, 0.0, 6.011], [0.0, 5.667, 6.011], [-0.0, 9.891, 7.994], [-0.0, 4.224, 7.995], [-2.004, 8.471, 8.046], [2.003, 8.471, 8.046], [0.002, 11.394, 9.883], [0.002, 5.724, 9.887], [-2.001, 7.144, 10.092], [2.005, 7.144, 10.092], [0.013, 9.99, 12.077], [0.012, 4.315, 12.078], [0.016, 1.747, 12.095], [0.016, 7.422, 12.095], [-1.99, 5.143, 13.258], [2.016, 5.14, 13.258], [-1.989, 7.75, 13.62], [2.018, 7.747, 13.62], [0.014, 9.178, 14.562], [0.013, 3.511, 14.564], [0.013, 6.344, 14.725], [0.013, 0.676, 14.725], [-1.99, 4.92, 16.063], [2.017, 4.92, 16.063], [-1.991, 7.756, 16.098], [2.016, 7.756, 16.098], [0.013, 0.681, 17.45], [0.013, 3.525, 17.37], [0.013, 6.348, 17.45], [0.013, 9.192, 17.37], [2.016, 7.773, 18.784], [-1.991, 4.933, 18.797], [-1.991, 7.773, 18.784], [2.016, 4.933, 18.796], [0.012, 9.187, 20.115], [0.013, 0.672, 20.163], [0.012, 3.52, 20.116], [0.013, 6.34, 20.163], [2.016, 4.923, 21.548], [2.017, 7.75, 21.493], [-1.991, 4.923, 21.548], [-1.992, 7.75, 21.493]]}}, {"contact_face": "(100)", "contact_strains_percent": [2.5, -3.3], "area_angstrom2": 45.4, "formula": "Pd44Se28Zn28", "electron_barrier_eV": 1.01, "hole_barrier_eV": 1.28, "interface_energy_J_per_m2": 0.5, "rough_electron_barriers_at_the_semiconductors_upper_and_lower_faces_from_the_field_in_its_middle_eV": [1.07, 0.96], "k_mesh": [6, 4, 1], "largest_force_eV_per_angstrom": 0.024, "relaxation_settled": true, "thickest_mixed_layer_angstrom": 2.5, "contact_atoms": 44, "contact_atoms_over_3.6_angstrom_from_the_semiconductors": 19, "structure_from_the_learned_potential": {"lattice_angstrom": [[0.0, 5.667, 0.0], [-8.015, 0.0, 0.0], [-0.86, 2.11, 41.929]], "species": ["Pd", "Pd", "Pd", "Pd", "Pd", "Pd", "Zn", "Pd", "Pd", "Pd", "Pd", "Pd", "Zn", "Se", "Se", "Pd", "Pd", "Se", "Zn", "Se", "Zn", "Se", "Se", "Zn", "Zn", "Zn", "Zn", "Se", "Se", "Se", "Se", "Zn", "Zn", "Se", "Se", "Zn", "Zn", "Se", "Se", "Zn", "Zn", "Se", "Se", "Zn", "Zn", "Se", "Se", "Zn", "Zn", "Se", "Se", "Zn", "Zn", "Se", "Se", "Zn", "Zn", "Se", "Se", "Zn", "Zn", "Zn", "Zn", "Se", "Se", "Se", "Se", "Pd", "Pd", "Pd", "Pd", "Pd", "Pd", "Pd", "Zn", "Zn", "Pd", "Pd", "Pd", "Pd", "Pd", "Pd", "Pd", "Pd", "Pd", "Pd", "Pd", "Pd", "Pd", "Pd", "Pd", "Pd", "Pd", "Pd", "Pd", "Pd", "Pd", "Pd", "Pd", "Pd"], "cartesian_positions_angstrom": [[-5.327, 1.736, -18.074], [-5.352, 4.521, -18.048], [-2.678, 4.5, -18.036], [-0.003, 1.764, -18.039], [-2.672, 1.709, -18.041], [-0.019, 4.601, -17.981], [-3.997, 5.829, -16.344], [-6.639, 0.402, -16.112], [-6.652, 3.227, -16.027], [-1.312, 3.227, -16.023], [-1.45, 0.306, -15.997], [-3.994, 3.032, -15.935], [-7.941, 4.726, -14.388], [-2.388, 1.825, -14.302], [-5.571, 1.771, -14.202], [-5.121, 4.976, -14.226], [-7.989, 1.81, -13.924], [-3.974, 4.323, -12.07], [-2.018, 2.863, -11.978], [-0.003, 4.256, -12.002], [-5.956, 2.925, -11.884], [-2.023, 1.414, -10.027], [-6.006, 1.402, -10.011], [-4.013, 5.647, -10.029], [-0.011, 5.712, -9.98], [-2.007, 2.835, -8.008], [-6.005, 2.836, -8.004], [-0.001, 4.249, -8.022], [-4.006, 4.252, -8.018], [-6.011, 1.417, -6.011], [-2.004, 1.417, -6.011], [-4.007, 0.0, -6.011], [0.0, 0.0, -6.011], [-4.007, 4.25, -4.007], [0.0, 4.25, -4.007], [-2.004, 2.834, -4.007], [-6.011, 2.834, -4.007], [-2.004, 1.417, -2.004], [-6.011, 1.417, -2.004], [0.0, 0.0, -2.004], [-4.007, 0.0, -2.004], [0.0, 4.25, 0.0], [-4.007, 4.25, 0.0], [-6.011, 2.834, 0.0], [-2.004, 2.834, 0.0], [-6.011, 1.417, 2.004], [-2.004, 1.417, 2.004], [-4.007, 0.0, 2.004], [0.0, 0.0, 2.004], [-4.007, 4.25, 4.007], [0.0, 4.25, 4.007], [-2.004, 2.834, 4.007], [-6.011, 2.834, 4.007], [-2.004, 1.417, 6.011], [-6.011, 1.417, 6.011], [0.0, 0.0, 6.011], [-4.007, 0.0, 6.011], [-4.033, 4.228, 8.001], [-7.977, 4.241, 8.013], [-1.986, 2.879, 7.994], [-6.012, 2.771, 8.053], [-4.053, 5.713, 9.913], [-7.991, 5.702, 9.952], [-2.023, 1.402, 9.942], [-6.016, 1.495, 10.15], [-3.748, 4.344, 12.02], [-0.264, 4.203, 12.053], [-5.972, 3.256, 12.072], [-0.809, 1.705, 12.123], [-3.611, 1.775, 12.33], [-2.165, 5.252, 13.771], [-4.906, 5.271, 13.923], [-7.512, 5.382, 13.992], [-7.522, 2.495, 14.202], [-2.127, 2.37, 14.285], [-4.968, 2.371, 14.326], [-3.528, 0.956, 15.924], [-3.528, 3.821, 15.93], [-0.876, 0.975, 16.016], [-6.209, 0.956, 16.03], [-0.883, 3.897, 16.026], [-6.197, 3.876, 16.058], [-7.547, 5.258, 18.029], [-4.861, 5.25, 17.986], [-2.209, 5.25, 17.978], [-7.549, 2.424, 17.984], [-4.863, 2.41, 17.959], [-2.208, 2.413, 17.945], [-6.203, 3.825, 19.951], [-3.534, 3.822, 19.941], [-0.871, 3.832, 19.954], [-6.208, 1.01, 19.956], [-3.536, 1.004, 19.94], [-0.872, 1.02, 19.95], [-4.87, 2.395, 21.92], [-2.2, 2.416, 21.93], [-7.55, 2.426, 21.926], [-4.869, 5.237, 21.902], [-2.197, 5.257, 21.907], [-7.556, 5.266, 21.905]]}, "structure_relaxed_in_r2scan": {"lattice_angstrom": [[0.0, 5.667, 0.0], [-8.015, 0.0, 0.0], [-0.884, 2.11, 41.873]], "species": ["Pd", "Pd", "Pd", "Pd", "Pd", "Pd", "Zn", "Pd", "Pd", "Pd", "Pd", "Pd", "Zn", "Se", "Se", "Pd", "Pd", "Se", "Zn", "Se", "Zn", "Se", "Se", "Zn", "Zn", "Zn", "Zn", "Se", "Se", "Se", "Se", "Zn", "Zn", "Se", "Se", "Zn", "Zn", "Se", "Se", "Zn", "Zn", "Se", "Se", "Zn", "Zn", "Se", "Se", "Zn", "Zn", "Se", "Se", "Zn", "Zn", "Se", "Se", "Zn", "Zn", "Se", "Se", "Zn", "Zn", "Zn", "Zn", "Se", "Se", "Se", "Se", "Pd", "Pd", "Pd", "Pd", "Pd", "Pd", "Pd", "Zn", "Zn", "Pd", "Pd", "Pd", "Pd", "Pd", "Pd", "Pd", "Pd", "Pd", "Pd", "Pd", "Pd", "Pd", "Pd", "Pd", "Pd", "Pd", "Pd", "Pd", "Pd", "Pd", "Pd", "Pd", "Pd"], "cartesian_positions_angstrom": [[-5.299, 1.746, -18.062], [-5.325, 4.53, -18.063], [-2.647, 4.504, -18.07], [0.027, 1.807, -18.024], [-2.651, 1.728, -18.038], [0.011, 4.606, -17.99], [-3.971, 5.849, -16.348], [-6.632, 0.418, -16.116], [-6.639, 3.272, -15.992], [-1.291, 3.235, -16.01], [-1.392, 0.313, -16.052], [-3.975, 3.15, -15.982], [-7.942, 4.763, -14.359], [-2.425, 1.766, -14.385], [-5.674, 1.789, -14.256], [-5.091, 5.009, -14.2], [-8.063, 1.76, -13.818], [-3.988, 4.254, -12.048], [-1.993, 2.817, -12.051], [-0.018, 4.275, -11.961], [-6.009, 2.889, -11.918], [-2.039, 1.419, -10.034], [-6.004, 1.393, -10.003], [-4.012, 5.624, -10.044], [-0.026, 5.73, -9.964], [-2.015, 2.832, -8.02], [-6.007, 2.836, -8.012], [-0.006, 4.243, -8.014], [-4.01, 4.25, -8.01], [-6.011, 1.417, -6.011], [-2.004, 1.417, -6.011], [-4.007, 0.0, -6.011], [0.0, 0.0, -6.011], [-4.007, 4.25, -4.007], [0.0, 4.25, -4.007], [-2.004, 2.834, -4.007], [-6.011, 2.834, -4.007], [-2.004, 1.417, -2.004], [-6.011, 1.417, -2.004], [0.0, 0.0, -2.004], [-4.007, 0.0, -2.004], [0.0, 4.25, 0.0], [-4.007, 4.25, 0.0], [-6.011, 2.834, 0.0], [-2.004, 2.834, 0.0], [-6.011, 1.417, 2.004], [-2.004, 1.417, 2.004], [-4.007, 0.0, 2.004], [0.0, 0.0, 2.004], [-4.007, 4.25, 4.007], [0.0, 4.25, 4.007], [-2.004, 2.834, 4.007], [-6.011, 2.834, 4.007], [-2.004, 1.417, 6.011], [-6.011, 1.417, 6.011], [0.0, 0.0, 6.011], [-4.007, 0.0, 6.011], [-4.034, 4.216, 7.99], [-7.98, 4.238, 8.016], [-1.987, 2.871, 8.008], [-6.016, 2.757, 8.069], [-4.046, 5.685, 9.923], [-8.005, 5.677, 9.997], [-2.033, 1.383, 9.948], [-6.012, 1.457, 10.154], [-3.749, 4.34, 12.025], [-0.218, 4.156, 12.038], [-5.955, 3.238, 12.064], [-0.851, 1.695, 12.159], [-3.614, 1.806, 12.36], [-2.172, 5.311, 13.766], [-4.894, 5.338, 13.922], [-7.504, 5.393, 13.936], [-7.52, 2.512, 14.207], [-2.135, 2.419, 14.316], [-4.966, 2.395, 14.355], [-3.521, 0.973, 15.962], [-3.532, 3.855, 15.934], [-0.867, 0.978, 16.004], [-6.207, 0.947, 16.034], [-0.886, 3.924, 16.025], [-6.199, 3.897, 16.051], [-7.544, 5.279, 18.021], [-4.856, 5.255, 17.988], [-2.201, 5.276, 17.991], [-7.548, 2.431, 17.952], [-4.868, 2.418, 17.943], [-2.203, 2.428, 17.93], [-6.202, 3.829, 19.923], [-3.527, 3.824, 19.912], [-0.865, 3.843, 19.928], [-6.204, 1.021, 19.93], [-3.53, 1.017, 19.92], [-0.865, 1.053, 19.938], [-4.866, 2.4, 21.867], [-2.197, 2.44, 21.899], [-7.542, 2.446, 21.9], [-4.865, 5.235, 21.853], [-2.185, 5.271, 21.849], [-7.548, 5.29, 21.859]]}}, {"contact_face": "(110)", "contact_strains_percent": [2.5, 2.5], "area_angstrom2": 68.1, "formula": "Pd62Se39Zn40", "electron_barrier_eV": 0.92, "hole_barrier_eV": 1.37, "interface_energy_J_per_m2": 0.57, "k_mesh": [4, 4, 1], "largest_force_eV_per_angstrom": 0.054, "relaxation_settled": true, "thickest_mixed_layer_angstrom": 3.9, "contact_atoms": 62, "contact_atoms_over_3.6_angstrom_from_the_semiconductors": 27, "structure_from_the_learned_potential": {"lattice_angstrom": [[4.007, 5.667, 0.0], [-8.015, 5.667, 0.0], [-2.662, 1.869, 39.625]], "species": ["Pd", "Pd", "Pd", "Pd", "Pd", "Pd", "Zn", "Zn", "Pd", "Pd", "Pd", "Pd", "Pd", "Pd", "Pd", "Pd", "Pd", "Pd", "Zn", "Zn", "Se", "Pd", "Pd", "Se", "Se", "Pd", "Se", "Se", "Se", "Zn", "Zn", "Zn", "Zn", "Zn", "Zn", "Se", "Se", "Se", "Se", "Se", "Se", "Zn", "Zn", "Zn", "Se", "Se", "Se", "Zn", "Zn", "Zn", "Se", "Se", "Se", "Zn", "Zn", "Zn", "Se", "Se", "Se", "Zn", "Zn", "Zn", "Se", "Se", "Se", "Zn", "Zn", "Zn", "Se", "Se", "Se", "Zn", "Zn", "Zn", "Se", "Se", "Se", "Zn", "Zn", "Zn", "Se", "Se", "Se", "Zn", "Zn", "Zn", "Zn", "Zn", "Zn", "Se", "Se", "Se", "Se", "Se", "Pd", "Pd", "Se", "Zn", "Zn", "Pd", "Pd", "Pd", "Pd", "Pd", "Zn", "Pd", "Pd", "Pd", "Pd", "Pd", "Pd", "Pd", "Pd", "Pd", "Pd", "Pd", "Pd", "Pd", "Pd", "Pd", "Pd", "Pd", "Pd", "Pd", "Pd", "Pd", "Pd", "Pd", "Pd", "Pd", "Pd", "Pd", "Pd", "Pd", "Pd", "Pd", "Pd", "Pd", "Pd", "Pd", "Pd"], "cartesian_positions_angstrom": [[-4.334, 8.818, -16.588], [2.294, 6.887, -16.534], [-0.348, 5.905, -16.52], [-3.023, 4.981, -16.488], [0.965, 2.262, -16.472], [-1.68, 9.737, -16.431], [1.737, 4.552, -15.365], [-1.314, 3.41, -15.244], [-5.02, 6.475, -15.212], [-2.304, 7.354, -15.163], [-3.671, 11.247, -15.134], [0.274, 8.226, -15.016], [-0.318, 5.388, -13.941], [-4.462, 8.777, -13.945], [2.173, 6.628, -13.81], [-3.086, 5.116, -13.789], [0.684, 2.645, -13.806], [-1.808, 9.827, -13.576], [-5.585, 6.694, -12.804], [-2.751, 7.44, -12.671], [-4.186, 10.837, -12.578], [-0.266, 7.507, -12.374], [-1.83, 3.151, -12.145], [0.296, 4.283, -11.903], [-4.076, 4.207, -11.816], [-5.417, 9.0, -11.409], [-2.062, 7.098, -10.14], [-1.964, 1.608, -10.105], [-6.011, 6.985, -10.011], [3.885, 5.705, -10.027], [0.054, 5.854, -9.942], [-3.988, 5.669, -9.747], [-2.046, 8.463, -8.056], [-6.027, 8.499, -8.025], [-1.944, 2.842, -8.003], [-4.024, 9.915, -8.067], [0.022, 4.3, -8.039], [-4.011, 4.154, -7.922], [-2.004, 7.084, -6.011], [-6.011, 7.084, -6.011], [-2.004, 1.417, -6.011], [-4.007, 5.667, -6.011], [-8.014, 5.667, -6.011], [0.0, 5.667, -6.011], [-4.007, 4.25, -4.007], [-4.007, 9.918, -4.007], [0.0, 4.25, -4.007], [-2.004, 8.501, -4.007], [-6.011, 8.501, -4.007], [-2.004, 2.834, -4.007], [-2.004, 7.084, -2.004], [-6.011, 7.084, -2.004], [-2.004, 1.417, -2.004], [-4.007, 5.667, -2.004], [-8.014, 5.667, -2.004], [0.0, 5.667, -2.004], [-4.007, 4.25, 0.0], [-4.007, 9.918, 0.0], [0.0, 4.25, 0.0], [-2.004, 8.501, 0.0], [-6.011, 8.501, 0.0], [-2.004, 2.834, 0.0], [-2.004, 7.084, 2.004], [-6.011, 7.084, 2.004], [-2.004, 1.417, 2.004], [-4.007, 5.667, 2.004], [-8.014, 5.667, 2.004], [0.0, 5.667, 2.004], [-4.007, 4.25, 4.007], [-4.007, 9.918, 4.007], [0.0, 4.25, 4.007], [-2.004, 8.501, 4.007], [-6.011, 8.501, 4.007], [-2.004, 2.834, 4.007], [-2.004, 7.084, 6.011], [-6.011, 7.084, 6.011], [-2.004, 1.417, 6.011], [-4.007, 5.667, 6.011], [-8.014, 5.667, 6.011], [0.0, 5.667, 6.011], [-4.024, 4.17, 7.958], [-4.011, 9.918, 7.979], [0.022, 4.283, 8.066], [-6.008, 8.529, 8.002], [-1.972, 2.844, 8.024], [-2.031, 8.446, 8.057], [3.976, 5.856, 9.781], [-4.073, 5.577, 9.912], [0.048, 5.774, 10.012], [-5.984, 7.083, 10.003], [-2.07, 6.982, 10.047], [-2.025, 1.624, 10.193], [-4.058, 9.629, 11.594], [-4.41, 4.048, 11.869], [-2.058, 3.4, 12.212], [3.336, 6.239, 12.317], [0.127, 4.62, 12.303], [-2.462, 7.798, 12.396], [-5.915, 7.026, 12.502], [-2.398, 10.299, 13.387], [-3.694, 5.664, 13.504], [-0.94, 6.298, 13.674], [-5.044, 9.173, 13.716], [0.26, 2.655, 13.716], [1.605, 7.287, 13.943], [-0.361, 8.79, 14.849], [-2.968, 7.832, 14.937], [1.024, 4.997, 15.004], [-1.76, 4.019, 14.99], [3.68, 5.957, 15.008], [-5.698, 6.863, 15.031], [-2.346, 10.182, 16.299], [-3.685, 5.474, 16.306], [-5.013, 9.24, 16.375], [-1.02, 6.431, 16.354], [1.658, 7.365, 16.424], [0.322, 2.623, 16.414], [-1.679, 4.068, 17.7], [-5.685, 6.863, 17.723], [-0.354, 8.802, 17.647], [0.99, 4.998, 17.698], [3.667, 5.92, 17.733], [-3.021, 7.838, 17.678], [1.662, 7.374, 19.098], [-2.354, 10.178, 19.064], [-1.008, 6.436, 19.023], [0.319, 2.625, 19.077], [-5.024, 9.232, 19.069], [-3.679, 5.468, 19.031], [0.992, 5.004, 20.376], [-3.016, 7.824, 20.392], [-1.687, 4.069, 20.413], [3.66, 5.926, 20.452], [-5.689, 6.855, 20.418], [-0.349, 8.792, 20.383], [0.318, 2.636, 21.744], [-3.69, 5.466, 21.77], [1.673, 7.385, 21.786], [-5.018, 9.22, 21.756], [-2.366, 10.181, 21.815], [-1.012, 6.416, 21.714]]}, "structure_relaxed_in_r2scan": {"lattice_angstrom": [[4.007, 5.667, 0.0], [-8.015, 5.667, 0.0], [-2.633, 1.887, 39.657]], "species": ["Pd", "Pd", "Pd", "Pd", "Pd", "Pd", "Zn", "Zn", "Pd", "Pd", "Pd", "Pd", "Pd", "Pd", "Pd", "Pd", "Pd", "Pd", "Zn", "Zn", "Se", "Pd", "Pd", "Se", "Se", "Pd", "Se", "Se", "Se", "Zn", "Zn", "Zn", "Zn", "Zn", "Zn", "Se", "Se", "Se", "Se", "Se", "Se", "Zn", "Zn", "Zn", "Se", "Se", "Se", "Zn", "Zn", "Zn", "Se", "Se", "Se", "Zn", "Zn", "Zn", "Se", "Se", "Se", "Zn", "Zn", "Zn", "Se", "Se", "Se", "Zn", "Zn", "Zn", "Se", "Se", "Se", "Zn", "Zn", "Zn", "Se", "Se", "Se", "Zn", "Zn", "Zn", "Se", "Se", "Se", "Zn", "Zn", "Zn", "Zn", "Zn", "Zn", "Se", "Se", "Se", "Se", "Se", "Pd", "Pd", "Se", "Zn", "Zn", "Pd", "Pd", "Pd", "Pd", "Pd", "Zn", "Pd", "Pd", "Pd", "Pd", "Pd", "Pd", "Pd", "Pd", "Pd", "Pd", "Pd", "Pd", "Pd", "Pd", "Pd", "Pd", "Pd", "Pd", "Pd", "Pd", "Pd", "Pd", "Pd", "Pd", "Pd", "Pd", "Pd", "Pd", "Pd", "Pd", "Pd", "Pd", "Pd", "Pd", "Pd", "Pd"], "cartesian_positions_angstrom": [[-4.344, 8.8, -16.62], [2.288, 6.877, -16.528], [-0.361, 5.882, -16.518], [-3.028, 4.986, -16.502], [0.954, 2.25, -16.504], [-1.681, 9.723, -16.447], [1.731, 4.551, -15.366], [-1.311, 3.423, -15.257], [-5.033, 6.454, -15.248], [-2.304, 7.353, -15.184], [-3.688, 11.238, -15.163], [0.285, 8.204, -15.021], [-0.33, 5.44, -13.917], [-4.439, 8.748, -13.991], [2.181, 6.614, -13.779], [-3.114, 5.068, -13.824], [0.706, 2.648, -13.836], [-1.847, 9.874, -13.55], [-5.541, 6.705, -12.827], [-2.752, 7.389, -12.695], [-4.181, 10.778, -12.583], [-0.288, 7.573, -12.367], [-1.841, 3.152, -12.166], [0.291, 4.273, -11.914], [-4.104, 4.264, -11.793], [-5.442, 8.927, -11.439], [-2.04, 7.102, -10.115], [-1.956, 1.585, -10.104], [-6.005, 6.999, -9.936], [3.913, 5.685, -10.057], [0.061, 5.836, -9.976], [-3.976, 5.677, -9.744], [-2.036, 8.472, -8.059], [-6.025, 8.52, -8.008], [-1.933, 2.831, -8.019], [-4.012, 9.925, -8.053], [0.023, 4.305, -8.029], [-3.997, 4.155, -7.908], [-2.004, 7.084, -6.011], [-6.011, 7.084, -6.011], [-2.004, 1.417, -6.011], [-4.007, 5.667, -6.011], [-8.014, 5.667, -6.011], [0.0, 5.667, -6.011], [-4.007, 4.25, -4.007], [-4.007, 9.918, -4.007], [0.0, 4.25, -4.007], [-2.004, 8.501, -4.007], [-6.011, 8.501, -4.007], [-2.004, 2.834, -4.007], [-2.004, 7.084, -2.004], [-6.011, 7.084, -2.004], [-2.004, 1.417, -2.004], [-4.007, 5.667, -2.004], [-8.014, 5.667, -2.004], [0.0, 5.667, -2.004], [-4.007, 4.25, 0.0], [-4.007, 9.918, 0.0], [0.0, 4.25, 0.0], [-2.004, 8.501, 0.0], [-6.011, 8.501, 0.0], [-2.004, 2.834, 0.0], [-2.004, 7.084, 2.004], [-6.011, 7.084, 2.004], [-2.004, 1.417, 2.004], [-4.007, 5.667, 2.004], [-8.014, 5.667, 2.004], [0.0, 5.667, 2.004], [-4.007, 4.25, 4.007], [-4.007, 9.918, 4.007], [0.0, 4.25, 4.007], [-2.004, 8.501, 4.007], [-6.011, 8.501, 4.007], [-2.004, 2.834, 4.007], [-2.004, 7.084, 6.011], [-6.011, 7.084, 6.011], [-2.004, 1.417, 6.011], [-4.007, 5.667, 6.011], [-8.014, 5.667, 6.011], [0.0, 5.667, 6.011], [-4.024, 4.169, 7.944], [-4.006, 9.92, 7.972], [0.027, 4.288, 8.06], [-6.006, 8.531, 8.002], [-1.968, 2.85, 8.025], [-2.027, 8.44, 8.069], [3.97, 5.857, 9.79], [-4.074, 5.542, 9.941], [0.062, 5.765, 10.04], [-5.977, 7.071, 9.973], [-2.067, 6.957, 10.025], [-2.027, 1.635, 10.178], [-4.073, 9.628, 11.568], [-4.418, 4.003, 11.867], [-2.042, 3.448, 12.214], [3.333, 6.257, 12.295], [0.181, 4.651, 12.357], [-2.512, 7.782, 12.372], [-5.923, 7.025, 12.485], [-2.413, 10.287, 13.346], [-3.699, 5.666, 13.464], [-0.971, 6.322, 13.661], [-5.04, 9.181, 13.718], [0.268, 2.642, 13.719], [1.601, 7.293, 13.928], [-0.361, 8.787, 14.849], [-2.972, 7.83, 14.924], [1.0, 5.0, 14.994], [-1.771, 4.023, 14.979], [3.663, 5.936, 15.002], [-5.699, 6.84, 15.01], [-2.351, 10.178, 16.288], [-3.688, 5.481, 16.298], [-5.025, 9.216, 16.368], [-1.018, 6.441, 16.346], [1.654, 7.369, 16.407], [0.325, 2.61, 16.405], [-1.675, 4.081, 17.69], [-5.684, 6.85, 17.714], [-0.35, 8.814, 17.654], [0.992, 4.996, 17.689], [3.657, 5.905, 17.72], [-3.011, 7.834, 17.667], [1.662, 7.383, 19.096], [-2.358, 10.174, 19.069], [-0.998, 6.45, 19.038], [0.323, 2.61, 19.068], [-5.024, 9.21, 19.068], [-3.675, 5.479, 19.048], [0.995, 5.004, 20.369], [-3.007, 7.826, 20.412], [-1.673, 4.075, 20.416], [3.66, 5.913, 20.449], [-5.688, 6.845, 20.436], [-0.344, 8.803, 20.407], [0.321, 2.638, 21.739], [-3.676, 5.471, 21.79], [1.684, 7.386, 21.803], [-5.004, 9.218, 21.771], [-2.345, 10.178, 21.849], [-1.003, 6.424, 21.738]]}}, {"contact_face": "(100)", "contact_strains_percent": [2.5, -3.3], "area_angstrom2": 90.8, "formula": "Pd81Se56Zn56", "electron_barrier_eV": 1.24, "hole_barrier_eV": 1.06, "interface_energy_J_per_m2": 0.62, "rough_electron_barriers_at_the_semiconductors_upper_and_lower_faces_from_the_field_in_its_middle_eV": [0.94, 1.53], "k_mesh": [4, 2, 1], "largest_force_eV_per_angstrom": 0.028, "relaxation_settled": true, "thickest_mixed_layer_angstrom": 2.7, "contact_atoms": 81, "contact_atoms_over_3.6_angstrom_from_the_semiconductors": 40, "structure_from_the_learned_potential": {"lattice_angstrom": [[8.015, 0.0, 0.0], [0.0, 11.334, 0.0], [0.663, -0.964, 41.256]], "species": ["Pd", "Pd", "Pd", "Pd", "Pd", "Pd", "Pd", "Pd", "Pd", "Pd", "Pd", "Pd", "Zn", "Zn", "Pd", "Pd", "Pd", "Pd", "Pd", "Pd", "Pd", "Pd", "Pd", "Pd", "Se", "Se", "Se", "Se", "Zn", "Zn", "Pd", "Se", "Se", "Se", "Se", "Zn", "Zn", "Zn", "Se", "Se", "Zn", "Zn", "Se", "Se", "Zn", "Zn", "Zn", "Zn", "Zn", "Zn", "Se", "Se", "Se", "Se", "Se", "Se", "Se", "Se", "Zn", "Zn", "Zn", "Zn", "Se", "Se", "Se", "Se", "Zn", "Zn", "Zn", "Zn", "Se", "Se", "Se", "Se", "Zn", "Zn", "Zn", "Zn", "Se", "Se", "Se", "Se", "Zn", "Zn", "Zn", "Zn", "Se", "Se", "Se", "Se", "Zn", "Zn", "Zn", "Zn", "Se", "Se", "Se", "Se", "Zn", "Zn", "Zn", "Zn", "Se", "Se", "Se", "Se", "Zn", "Zn", "Zn", "Zn", "Se", "Se", "Se", "Se", "Zn", "Zn", "Zn", "Zn", "Zn", "Zn", "Zn", "Zn", "Se", "Se", "Se", "Se", "Se", "Se", "Zn", "Se", "Zn", "Zn", "Se", "Pd", "Pd", "Pd", "Pd", "Pd", "Pd", "Pd", "Pd", "Pd", "Pd", "Zn", "Zn", "Pd", "Pd", "Pd", "Pd", "Pd", "Pd", "Pd", "Pd", "Pd", "Pd", "Pd", "Pd", "Pd", "Pd", "Pd", "Pd", "Pd", "Pd", "Pd", "Pd", "Pd", "Pd", "Pd", "Pd", "Pd", "Pd", "Pd", "Pd", "Pd", "Pd", "Pd", "Pd", "Pd", "Pd", "Pd", "Pd", "Pd", "Pd", "Pd", "Pd", "Pd", "Pd", "Pd", "Pd", "Pd", "Pd", "Pd", "Pd"], "cartesian_positions_angstrom": [[8.007, 9.132, -17.638], [4.005, 9.132, -17.638], [1.998, 3.429, -17.575], [6.006, 3.415, -17.574], [1.999, 10.95, -17.614], [3.996, 5.327, -17.566], [8.016, 5.327, -17.566], [6.006, 10.969, -17.593], [8.011, 1.463, -17.569], [4.002, 1.462, -17.568], [6.007, 7.24, -17.565], [2.0, 7.225, -17.543], [6.005, 9.179, -15.82], [1.999, 9.185, -15.819], [4.014, 3.392, -15.645], [8.0, 3.391, -15.644], [6.007, 5.288, -15.619], [1.999, 1.423, -15.588], [8.018, 7.395, -15.55], [3.996, 7.395, -15.55], [1.999, 5.259, -15.545], [6.007, 1.455, -15.518], [7.998, 10.805, -15.474], [4.015, 10.807, -15.471], [0.062, 1.542, -14.079], [3.937, 1.547, -14.077], [6.01, 7.324, -14.012], [2.002, 7.31, -14.009], [7.958, 5.311, -14.008], [4.057, 5.311, -14.009], [2.004, 2.951, -13.061], [4.018, 9.996, -12.177], [8.01, 9.996, -12.175], [0.078, 4.282, -11.906], [3.929, 4.282, -11.906], [2.008, 8.742, -11.8], [6.014, 8.73, -11.76], [6.01, 3.137, -11.608], [2.004, 1.494, -10.204], [6.012, 1.364, -10.02], [3.901, 11.35, -10.119], [0.106, 11.35, -10.117], [6.01, 7.082, -9.976], [2.003, 7.152, -9.96], [0.04, 5.728, -9.906], [3.968, 5.727, -9.905], [2.003, 2.722, -8.119], [6.012, 2.822, -8.027], [6.012, 8.541, -7.989], [2.005, 8.577, -7.958], [4.016, 9.958, -8.038], [8.006, 9.958, -8.038], [0.019, 4.22, -7.989], [3.988, 4.22, -7.988], [6.011, 7.084, -6.011], [6.011, 1.417, -6.011], [2.004, 7.084, -6.011], [2.004, 1.417, -6.011], [0.0, 0.0, -6.011], [0.0, 5.667, -6.011], [4.007, 0.0, -6.011], [4.007, 5.667, -6.011], [0.0, 9.918, -4.007], [0.0, 4.25, -4.007], [4.007, 9.918, -4.007], [4.007, 4.25, -4.007], [2.004, 2.834, -4.007], [2.004, 8.501, -4.007], [6.011, 2.834, -4.007], [6.011, 8.501, -4.007], [2.004, 1.417, -2.004], [2.004, 7.084, -2.004], [6.011, 1.417, -2.004], [6.011, 7.084, -2.004], [4.007, 5.667, -2.004], [4.007, 0.0, -2.004], [0.0, 5.667, -2.004], [0.0, 0.0, -2.004], [4.007, 4.25, 0.0], [4.007, 9.918, 0.0], [0.0, 4.25, 0.0], [0.0, 9.918, 0.0], [6.011, 8.501, 0.0], [6.011, 2.834, 0.0], [2.004, 8.501, 0.0], [2.004, 2.834, 0.0], [6.011, 7.084, 2.004], [6.011, 1.417, 2.004], [2.004, 7.084, 2.004], [2.004, 1.417, 2.004], [0.0, 0.0, 2.004], [0.0, 5.667, 2.004], [4.007, 0.0, 2.004], [4.007, 5.667, 2.004], [0.0, 9.918, 4.007], [0.0, 4.25, 4.007], [4.007, 9.918, 4.007], [4.007, 4.25, 4.007], [2.004, 2.834, 4.007], [2.004, 8.501, 4.007], [6.011, 2.834, 4.007], [6.011, 8.501, 4.007], [2.004, 1.417, 6.011], [2.004, 7.084, 6.011], [6.011, 1.417, 6.011], [6.011, 7.084, 6.011], [4.007, 5.667, 6.011], [4.007, 0.0, 6.011], [0.0, 5.667, 6.011], [0.0, 0.0, 6.011], [7.998, 4.217, 8.0], [8.023, 9.903, 8.015], [4.046, 9.89, 8.021], [3.982, 4.29, 8.048], [5.968, 2.865, 7.98], [2.007, 2.853, 7.992], [2.02, 8.517, 8.003], [6.042, 8.421, 8.08], [7.965, 5.751, 9.855], [7.98, 11.322, 9.983], [4.108, 5.825, 9.957], [3.973, 11.286, 10.003], [5.987, 1.421, 9.961], [1.992, 1.424, 9.984], [1.969, 7.11, 10.02], [6.063, 7.185, 10.17], [7.133, 10.093, 12.054], [4.506, 4.427, 12.07], [1.03, 8.169, 12.04], [3.241, 10.12, 12.131], [6.531, 2.31, 12.131], [2.582, 2.339, 12.136], [0.518, 4.543, 12.193], [6.537, 4.443, 13.644], [6.593, 8.107, 13.678], [0.574, 2.432, 13.673], [2.63, 4.432, 13.686], [2.892, 8.104, 13.757], [4.599, 2.382, 13.738], [0.672, 6.379, 13.789], [6.656, 0.478, 13.811], [2.662, 0.497, 13.815], [0.759, 9.946, 13.855], [4.685, 6.292, 13.983], [4.779, 9.996, 14.039], [0.637, 4.365, 15.692], [6.641, 2.455, 15.709], [4.643, 4.346, 15.708], [2.627, 2.45, 15.718], [6.66, 6.264, 15.743], [2.688, 6.268, 15.762], [0.654, 0.603, 15.768], [4.663, 0.573, 15.773], [4.706, 8.13, 15.821], [0.681, 8.086, 15.816], [6.709, 9.976, 15.821], [2.664, 9.987, 15.831], [6.663, 4.342, 17.704], [2.651, 4.34, 17.708], [0.658, 6.197, 17.745], [6.68, 8.1, 17.786], [4.669, 6.192, 17.754], [2.673, 8.106, 17.782], [0.663, 10.026, 17.771], [6.67, 0.597, 17.736], [4.679, 10.033, 17.771], [2.657, 0.598, 17.739], [0.646, 2.491, 17.714], [4.658, 2.483, 17.731], [6.669, 6.197, 19.725], [2.663, 6.2, 19.721], [0.663, 8.104, 19.717], [6.677, 10.034, 19.707], [4.67, 8.108, 19.713], [2.665, 10.032, 19.706], [0.658, 0.611, 19.71], [6.667, 2.473, 19.72], [4.664, 0.606, 19.712], [2.658, 2.473, 19.721], [0.655, 4.328, 19.727], [4.662, 4.325, 19.734], [6.67, 8.123, 21.66], [2.664, 8.114, 21.662], [0.659, 10.031, 21.649], [6.67, 0.576, 21.691], [4.668, 10.031, 21.648], [2.662, 0.578, 21.692], [0.657, 2.447, 21.727], [6.669, 4.342, 21.718], [4.665, 2.446, 21.727], [2.66, 4.347, 21.714], [0.659, 6.23, 21.698], [4.666, 6.23, 21.697]]}, "structure_relaxed_in_r2scan": {"lattice_angstrom": [[8.015, 0.0, 0.0], [0.0, 11.334, 0.0], [0.662, -0.969, 41.284]], "species": ["Pd", "Pd", "Pd", "Pd", "Pd", "Pd", "Pd", "Pd", "Pd", "Pd", "Pd", "Pd", "Zn", "Zn", "Pd", "Pd", "Pd", "Pd", "Pd", "Pd", "Pd", "Pd", "Pd", "Pd", "Se", "Se", "Se", "Se", "Zn", "Zn", "Pd", "Se", "Se", "Se", "Se", "Zn", "Zn", "Zn", "Se", "Se", "Zn", "Zn", "Se", "Se", "Zn", "Zn", "Zn", "Zn", "Zn", "Zn", "Se", "Se", "Se", "Se", "Se", "Se", "Se", "Se", "Zn", "Zn", "Zn", "Zn", "Se", "Se", "Se", "Se", "Zn", "Zn", "Zn", "Zn", "Se", "Se", "Se", "Se", "Zn", "Zn", "Zn", "Zn", "Se", "Se", "Se", "Se", "Zn", "Zn", "Zn", "Zn", "Se", "Se", "Se", "Se", "Zn", "Zn", "Zn", "Zn", "Se", "Se", "Se", "Se", "Zn", "Zn", "Zn", "Zn", "Se", "Se", "Se", "Se", "Zn", "Zn", "Zn", "Zn", "Se", "Se", "Se", "Se", "Zn", "Zn", "Zn", "Zn", "Zn", "Zn", "Zn", "Zn", "Se", "Se", "Se", "Se", "Se", "Se", "Zn", "Se", "Zn", "Zn", "Se", "Pd", "Pd", "Pd", "Pd", "Pd", "Pd", "Pd", "Pd", "Pd", "Pd", "Zn", "Zn", "Pd", "Pd", "Pd", "Pd", "Pd", "Pd", "Pd", "Pd", "Pd", "Pd", "Pd", "Pd", "Pd", "Pd", "Pd", "Pd", "Pd", "Pd", "Pd", "Pd", "Pd", "Pd", "Pd", "Pd", "Pd", "Pd", "Pd", "Pd", "Pd", "Pd", "Pd", "Pd", "Pd", "Pd", "Pd", "Pd", "Pd", "Pd", "Pd", "Pd", "Pd", "Pd", "Pd", "Pd", "Pd", "Pd", "Pd", "Pd"], "cartesian_positions_angstrom": [[8.013, 9.136, -17.652], [4.004, 9.136, -17.656], [1.998, 3.437, -17.585], [6.007, 3.416, -17.568], [2.002, 10.96, -17.634], [4.0, 5.315, -17.579], [8.014, 5.317, -17.58], [6.007, 10.979, -17.615], [8.012, 1.478, -17.578], [4.003, 1.479, -17.582], [6.007, 7.247, -17.565], [2.0, 7.228, -17.546], [6.008, 9.193, -15.824], [2.001, 9.191, -15.819], [3.995, 3.404, -15.642], [8.017, 3.405, -15.64], [6.007, 5.292, -15.616], [2.001, 1.449, -15.621], [8.012, 7.375, -15.564], [4.001, 7.378, -15.566], [2.0, 5.279, -15.545], [6.008, 1.471, -15.545], [8.011, 10.81, -15.509], [4.006, 10.812, -15.514], [0.055, 1.525, -14.122], [3.955, 1.524, -14.119], [6.005, 7.303, -14.008], [2.0, 7.311, -14.008], [7.958, 5.302, -13.981], [4.056, 5.3, -13.982], [2.001, 2.906, -13.094], [4.017, 9.987, -12.161], [8.007, 9.986, -12.164], [0.09, 4.254, -11.883], [3.914, 4.254, -11.882], [2.006, 8.742, -11.786], [6.011, 8.728, -11.742], [6.008, 3.147, -11.574], [2.004, 1.483, -10.199], [6.011, 1.354, -10.011], [3.904, 11.343, -10.113], [0.103, 11.344, -10.114], [6.011, 7.078, -9.966], [2.003, 7.143, -9.956], [0.036, 5.723, -9.902], [3.971, 5.724, -9.902], [2.004, 2.721, -8.122], [6.011, 2.818, -8.024], [6.011, 8.545, -7.984], [2.004, 8.574, -7.957], [4.013, 9.956, -8.034], [8.009, 9.956, -8.035], [0.018, 4.218, -7.986], [3.99, 4.218, -7.986], [6.011, 7.084, -6.011], [6.011, 1.417, -6.011], [2.004, 7.084, -6.011], [2.004, 1.417, -6.011], [0.0, 0.0, -6.011], [0.0, 5.667, -6.011], [4.007, 0.0, -6.011], [4.007, 5.667, -6.011], [0.0, 9.918, -4.007], [0.0, 4.25, -4.007], [4.007, 9.918, -4.007], [4.007, 4.25, -4.007], [2.004, 2.834, -4.007], [2.004, 8.501, -4.007], [6.011, 2.834, -4.007], [6.011, 8.501, -4.007], [2.004, 1.417, -2.004], [2.004, 7.084, -2.004], [6.011, 1.417, -2.004], [6.011, 7.084, -2.004], [4.007, 5.667, -2.004], [4.007, 0.0, -2.004], [0.0, 5.667, -2.004], [0.0, 0.0, -2.004], [4.007, 4.25, 0.0], [4.007, 9.918, 0.0], [0.0, 4.25, 0.0], [0.0, 9.918, 0.0], [6.011, 8.501, 0.0], [6.011, 2.834, 0.0], [2.004, 8.501, 0.0], [2.004, 2.834, 0.0], [6.011, 7.084, 2.004], [6.011, 1.417, 2.004], [2.004, 7.084, 2.004], [2.004, 1.417, 2.004], [0.0, 0.0, 2.004], [0.0, 5.667, 2.004], [4.007, 0.0, 2.004], [4.007, 5.667, 2.004], [0.0, 9.918, 4.007], [0.0, 4.25, 4.007], [4.007, 9.918, 4.007], [4.007, 4.25, 4.007], [2.004, 2.834, 4.007], [2.004, 8.501, 4.007], [6.011, 2.834, 4.007], [6.011, 8.501, 4.007], [2.004, 1.417, 6.011], [2.004, 7.084, 6.011], [6.011, 1.417, 6.011], [6.011, 7.084, 6.011], [4.007, 5.667, 6.011], [4.007, 0.0, 6.011], [0.0, 5.667, 6.011], [0.0, 0.0, 6.011], [7.998, 4.219, 7.997], [8.024, 9.901, 8.012], [4.054, 9.884, 8.018], [3.985, 4.294, 8.051], [5.967, 2.863, 7.977], [2.01, 2.855, 7.987], [2.021, 8.521, 7.997], [6.047, 8.412, 8.082], [7.968, 5.75, 9.856], [7.991, 11.301, 10.007], [4.103, 5.836, 9.966], [3.979, 11.28, 10.012], [5.993, 1.414, 9.948], [1.993, 1.416, 9.962], [1.971, 7.114, 10.012], [6.067, 7.18, 10.173], [7.112, 10.066, 12.044], [4.516, 4.414, 12.07], [1.027, 8.176, 12.035], [3.228, 10.088, 12.109], [6.548, 2.304, 12.123], [2.586, 2.314, 12.127], [0.527, 4.526, 12.2], [6.548, 4.456, 13.653], [6.594, 8.11, 13.708], [0.583, 2.435, 13.682], [2.632, 4.434, 13.685], [2.877, 8.113, 13.773], [4.606, 2.388, 13.734], [0.667, 6.388, 13.777], [6.644, 0.476, 13.791], [2.683, 0.485, 13.793], [0.749, 9.966, 13.861], [4.685, 6.328, 13.973], [4.769, 10.002, 14.048], [0.639, 4.368, 15.681], [6.641, 2.447, 15.704], [4.639, 4.359, 15.685], [2.633, 2.437, 15.709], [6.655, 6.272, 15.759], [2.68, 6.277, 15.765], [0.647, 0.596, 15.758], [4.655, 0.575, 15.776], [4.697, 8.143, 15.833], [0.665, 8.099, 15.81], [6.694, 9.995, 15.836], [2.653, 9.998, 15.85], [6.661, 4.34, 17.701], [2.648, 4.344, 17.698], [0.654, 6.203, 17.75], [6.679, 8.104, 17.799], [4.666, 6.196, 17.756], [2.668, 8.109, 17.792], [0.655, 10.029, 17.788], [6.666, 0.609, 17.752], [4.677, 10.038, 17.788], [2.652, 0.606, 17.755], [0.646, 2.489, 17.697], [4.656, 2.491, 17.721], [6.664, 6.192, 19.731], [2.665, 6.199, 19.725], [0.662, 8.103, 19.734], [6.677, 10.036, 19.719], [4.667, 8.109, 19.73], [2.662, 10.034, 19.715], [0.656, 0.623, 19.717], [6.664, 2.483, 19.72], [4.662, 0.615, 19.721], [2.658, 2.484, 19.715], [0.655, 4.328, 19.728], [4.66, 4.325, 19.742], [6.67, 8.12, 21.672], [2.663, 8.112, 21.672], [0.657, 10.037, 21.659], [6.67, 0.586, 21.693], [4.672, 10.037, 21.657], [2.662, 0.582, 21.689], [0.657, 2.448, 21.732], [6.672, 4.336, 21.73], [4.663, 2.449, 21.734], [2.656, 4.343, 21.721], [0.657, 6.224, 21.711], [4.666, 6.222, 21.714]]}}], "notes_on_the_results": {"notes": ["in all of its cells the two crystals have mixed, so the interface isn't abrupt: the barrier there is that of the mixed layer found, and not of the contact's own crystal and face, and the interface energy includes the heat of that reaction, as far as this thin cell and short search let it go", "the search could add or remove atoms at the chemical potentials given, as if from a reservoir, and the interface energy includes what that gained; had the two crystals been their only source, with pure elements left over, the same cells would give 0.53 J/m², or less if those elements reacted in turn", "the calculated gap is 0.2 to 0.4 eV narrower than the measured one"]}, "run_times": ["structure search with the learned potential PET-MAD, 8 runs (92 to 202 atoms): 524 to 1,038 s each on 16 vCPUs (AMD EPYC, Intel Xeon).", "r²SCAN relaxation in our DFT code, 3 runs (92 to 141 atoms): 94 to 169 s each on 16 vCPUs (AMD EPYC).", "r²SCAN single point in our DFT code (92 atoms): 635 s on 16 vCPUs (AMD EPYC).", "r²SCAN single point in our DFT code (100 atoms): 794 s on 16 vCPUs (Intel Xeon).", "r²SCAN single point in our DFT code, 2 runs (141 to 193 atoms): 209 to 220 s each on 60 vCPUs (Intel Xeon).", "r²SCAN relaxation in our DFT code (193 atoms): 303 s on 60 vCPUs (AMD EPYC)."]}